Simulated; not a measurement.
{"formula": "Fr2Mn3Cl8", "space_group": "C2/m", "property": "magnetic ground state among collinear orders", "method": {"name": "r²SCAN+U+rVV10 (U = 1.7 eV on Mn)", "program": "dft", "known_error": "On oxides and halides with a U in our tests, it told rightly whether a magnet has a net moment or is an antiferromagnet in 158 of 184, missed measured ordered moments by 0.3 μB on average, and gave an order to 10 of 11 that really have none."}, "notes": ["The moments are spins alone, and a site's is that within a sphere whose radius is about 0.4 of its atom's shortest bond.", "A label such as Mn1 counts that element's sites, in the structure's order.", "The values with spin–orbit coupling rest on a further run, with no atom moved and the spins started along c. All the others leave it out.", "Nearly all the compounds of Fr from which the hull is built are copies of like elements' compounds, so a missing competing phase is likelier than usual.", "In our tests on five chlorides and bromides, the gap in r²SCAN with a U was up to 1.5 eV too narrow."], "caution": "Some of these results are doubtful; see the notes after them.", "structure": {"cell": {"a": 16.714, "b": 7.603, "c": 6.584, "beta": 106.39}, "sites": [["Fr", "4i", 0.2615, 0, 0.8286], ["Mn", "2a", 0, 0, 0], ["Mn", "4h", 0, 0.2599, 0.5], ["Cl", "4i", 0.0881, 0, 0.3925], ["Cl", "4i", 0.4027, 0, 0.5439], ["Cl", "8j", 0.0838, 0.2322, 0.8813]], "relaxed_in": "r²SCAN+U+rVV10 (U = 1.7 eV on Mn)", "starting_structure": "a guess, made by putting other elements into another crystal's structure, with its cell estimated from like compounds, by learned potentials and a fit to DFT's volumes"}, "values": {"magnetic_order": "antiferromagnetic", "kind_of_order_is_decided_in_this_method": true, "net_moment_μB_per_formula_unit": 0.0, "site_moments_μB": {"Mn1": [4.48, -4.48], "Mn2": [4.49, -4.49], "Cl1": [0.06, -0.06], "Cl3": [0.05, -0.05]}, "with_spin_orbit": {"sizes_of_spin_moments_μB": {"Mn": 4.49}}, "without_it_on_the_same_k_points": {"sizes_of_spin_moments_μB": {"Mn": 4.49}}, "list_of_orders": [{"order": "the ground state's order (spins opposed in all of the Mn2–Mn2 pairs at 3.65 Å, none of the Mn1–Mn2 pairs at 3.84 Å, none of the Mn1–Mn1 pairs at 6.58 Å and half of the Mn1–Mn2 pairs at 8.28 Å)", "energy_meV_per_magnetic_atom": -0.7}, {"order": "spins opposed in none of the Mn2–Mn2 pairs at 3.65 Å, none of the Mn1–Mn2 pairs at 3.84 Å, none of the Mn1–Mn1 pairs at 6.58 Å and all of the Mn1–Mn2 pairs at 8.28 Å", "energy_meV_per_magnetic_atom": 0.0}, {"order": "parallel spins", "energy_meV_per_magnetic_atom": 0}]}, "ground_state": {"method": "r²SCAN+U+rVV10", "program": "dft", "energy_above_hull_meV_per_atom": 73}, "notes_on_the_results": {"notes": ["By their coarse meshes of k-points, the list's energies can be several meV off.", "Spins are opposed in all of the Mn2–Mn2 pairs at 3.65 Å and in none of the Mn1–Mn2 pairs at 3.84 Å. The spins form (110) layers 1.8 to 3.3 Å apart, three up and three down.", "This is the lowest state found from 13 collinear starts. The list's distances and energies, per Mn, are from rougher runs with fewer k-points, on the structure relaxed from parallel spins. With the full k-points, and relaxed only where that promised a gain, this state lies 0.7 meV per Mn below parallel spins. Relaxing this order promised next to no gain, so its structure is the one to which the parallel start relaxed. The list leaves out further states, from +0.9 up."]}}